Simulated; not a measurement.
{"formula": "Bi2CuAlS5", "space_group": "Cmc2_1", "property": "elastic stiffness", "method": {"name": "r²SCAN, from the stresses under strains of about 1% with the atoms relaxed, at 0 K", "program": "dft", "known_error": "In our tests of r²SCAN on semiconductors and insulators without moments, the bulk modulus was typically 6% from the measured one (167 crystals), and the shear modulus 4%, mostly too high (57)."}, "notes": ["The constants are the independent ones, in Voigt's notation, with x along a and y in the plane of a and b.", "The first three moduli are a polycrystal's, as Hill's means of Reuss's and Voigt's bounds, and they give the sound speeds and the Debye temperature. The hydrostatic bulk modulus is a single crystal's, in the limit of zero pressure. The minimum conductivity is Cahill's estimate of what vibrations alone would carry in the same solid fully disordered, at high temperature, and isn't the crystal's.", "An elastically stable crystal can still have unstable vibrations.", "The values leave out spin–orbit coupling.", "The remaining notes are on the crystal's structure and ground state.", "The ground state's two gaps alone don't show whether spin–orbit coupling has inverted the bands.", "r²SCAN puts Cu's and Ag's filled d levels too high, so such a compound's gap is typically 0.6 to 1.1 eV too narrow, and can close.", "With spin–orbit coupling a gap in r²SCAN is usually too narrow, unless the bands are inverted, so it needn't be nearer the real one than the gap without."], "caution": "Some of these results are doubtful; see the notes after them.", "structure": {"cell": {"a": 3.793, "b": 17.783, "c": 11.771}, "sites": [["Bi", "4a", 0, 0.0989, 0], ["Bi", "4a", 0, 0.1507, 0.4251], ["Cu", "4a", 0, 0.4573, 0.1949], ["Al", "4a", 0, 0.2073, 0.7383], ["S", "4a", 0, 0.0747, 0.7778], ["S", "4a", 0, 0.2906, 0.1085], ["S", "4a", 0, 0.2928, 0.3853], ["S", "4a", 0, 0.344, 0.7633], ["S", "4a", 0, 0.4955, 0.0178]], "relaxed_in": "r²SCAN", "starting_structure": "a calculated one from the Alexandria database"}, "values": {"bulk_modulus_GPa": 27.8, "shear_modulus_GPa": 18.1, "young_modulus_GPa": 44.7, "poisson_ratio": 0.23, "elastically_stable": true, "elastic_constants_GPa": {"C11": 112, "C12": 12.9, "C13": 22.9, "C22": 23.2, "C23": 19.9, "C33": 54.8, "C44": 21.7, "C55": 16.9, "C66": 21.0}, "density_g_per_cm3": 5.59, "hydrostatic_bulk_modulus_GPa": 22.1, "bulk_modulus_bounds_GPa": [22.1, 33.5], "shear_modulus_bounds_GPa": [15.4, 20.9], "universal_anisotropy_index": 2.3, "bulk_over_shear_modulus": 1.53, "young_moduli_along_x_y_z_GPa": [101, 15.8, 36.4], "linear_compressibilities_along_x_y_z_per_TPa": [3.95, 38.7, 2.53], "longitudinal_sound_speed_km_per_s": 3.05, "transverse_sound_speed_km_per_s": 1.8, "mean_sound_speed_km_per_s": 2.0, "debye_temperature_K": 212, "minimum_lattice_thermal_conductivity_W_per_m_K": 0.47}, "ground_state": {"method": "r²SCAN", "program": "dft", "energy_above_hull_meV_per_atom": 100, "magnetic_order": "none"}, "notes_on_the_results": {"notes": ["The crystal is so anisotropic that its polycrystal's moduli are only a rough guide."]}, "run_times": {"this_property": ["r²SCAN relaxation in a fixed cell for the elastic constants, 7 runs (18 atoms, 144 k-points): from 18 s (1 step) to 2.6 min (9 steps) on 16 vCPUs, summing to 13 min.", "r²SCAN single point for the elastic constants (18 atoms, 144 k-points): 14 s on 16 vCPUs (Intel Xeon).", "Together these used 3.6 vCPU-hours."]}}